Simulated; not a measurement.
{"formula": "C20H22MnN12O4", "space_group": "P-1", "property": "refractive index and optical absorption", "method": {"name": "r²SCAN+rVV10 by independent particles, moved to HSE06's gap, without excitons, local fields, phonons or spin–orbit coupling", "program": "dft", "known_error": "We have no test on magnets, and in our tests on 54 other crystals with direct gaps over 1.2 eV, it missed the refractive index measured below the gap by 3% on average."}, "notes": ["In a magnet one shift for all transitions is crude, and those within an ion's own shell, which colour many such crystals, are missing.", "The onsets share the error of HSE06's gap. In our tests on eight chalcogenides of divalent manganese, HSE06 missed the measured gap by 0.3 eV on average, and was about 1 eV too narrow in the one oxide.", "Coordinates of k are in the reciprocal axes of the conventional cell.", "The remaining notes are on the crystal's structure and ground state.", "Without a U, the gap in r²SCAN+rVV10 of a compound with moments on an open d shell can be several times too narrow.", "r²SCAN+rVV10 can choose the wrong magnetic order, or give one to a crystal that really has none."], "caution": "Some of these results are doubtful; see the notes after them.", "structure": {"cell": {"a": 8.28, "b": 7.986, "c": 8.574, "alpha": 83.49, "beta": 76.9, "gamma": 92.65}, "sites": [["Mn", "1a", 0, 0, 0], ["C", "2i", 0.0056, 0.51, 0.7715], ["C", "2i", 0.0635, 0.3826, 0.8579], ["C", "2i", 0.1989, 0.6806, 0.1084], ["C", "2i", 0.1998, 0.3449, 0.4367], ["C", "2i", 0.2692, 0.4428, 0.2898], ["C", "2i", 0.3014, 0.2603, 0.5215], ["C", "2i", 0.441, 0.4555, 0.2285], ["C", "2i", 0.4236, 0.8216, 0.4472], ["C", "2i", 0.473, 0.2696, 0.461], ["C", "2i", 0.4585, 0.6319, 0.6868], ["O", "2i", 0.037, 0.9591, 0.7496], ["O", "2i", 0.2607, 0.0921, 0.9706], ["N", "2i", 0.0644, 0.7368, 0.0688], ["N", "2i", 0.1626, 0.5309, 0.2067], ["N", "2i", 0.2171, 0.9295, 0.3773], ["N", "2i", 0.2604, 0.8377, 0.4994], ["N", "2i", 0.3472, 0.9678, 0.2573], ["N", "2i", 0.4794, 0.9015, 0.2966], ["H", "2i", 0.0414, -0.0013, 0.3148], ["H", "2i", 0.0656, 0.6249, 0.6998], ["H", "2i", 0.0668, 0.3355, 0.4866], ["H", "2i", 0.1218, 0.9039, 0.6776], ["H", "2i", 0.1875, 0.3667, 0.8737], ["H", "2i", 0.2455, 0.1846, 0.6354], ["H", "2i", 0.321, 0.7455, 0.0752], ["H", "2i", 0.3063, 0.0601, 0.0656], ["H", "2i", 0.3499, 0.0885, 0.8722], ["H", "2i", 0.3256, 0.6243, 0.7361], ["H", "2i", 0.4965, 0.5342, 0.1158]], "relaxed_in": "r²SCAN+rVV10", "starting_structure": "a measured one from the Crystallography Open Database"}, "values": {"refractive_index_at_long_wavelengths": 1.75, "electronic_permittivity": 3.06, "refractive_index_at_589_nm": 1.79, "refractive_index_at_589_nm_by_polarisation": {"at 35° from b": 1.51, "at 48° from a": 1.81, "at 43° from a": 2.01}, "birefringence_at_long_wavelengths": 0.451, "birefringence_at_589_nm": 0.499, "abbe_number": 28, "onset_of_direct_absorption_at_1_per_μm_eV": 5.05, "onset_above_band_gap_eV": 1.36, "onset_of_direct_absorption_at_10_per_μm_eV": 5.14, "direct_absorption_at_589_nm_per_μm": 0, "efficiency_of_an_ideal_solar_cell_0.5_μm_thick_by_direct_absorption_percent": 0.1}, "ground_state": {"method": "r²SCAN+rVV10", "program": "dft", "energy_above_hull_meV_per_atom": 212, "magnetic_order": "ferromagnetic", "kind_of_order_is_decided_in_this_method": false}, "notes_on_the_results": {"notes": ["Every transition is moved up by 1.69 eV, which makes the least direct gap 3.71 eV, as in HSE06. That is also its band gap, to within 0.02 eV.", "The transition across r²SCAN+rVV10's least direct gap, at the zone-boundary point k = (0.5, 0, 0.5), is weak: its Kane energy 2|p|²/m is 0.01 eV, as a mean over polarisations. The first transition at that point whose mean Kane energy is 1 eV or more lies 1.67 eV higher.", "Direct absorption that is under 1 per μm, but can still matter in a thick piece, begins at the least direct gap of 3.71 eV.", "Some polarisation reaches 1 per μm at 4.24 eV, but from 4.31 to 5.03 eV none does, and only at 5.12 eV do they all. The first polarisation lies at 46° from c and the last at 41° from b, 61° apart. In between, the strongest absorption falls back to 0.00 per μm, at 4.89 eV.", "Up to 11 eV, the mean ε₂, smoothed by 0.1 eV, has peaks of 5.3 at 5.4 eV, 2.8 at 6.9 eV, 2.2 at 8.6 eV and 1.2 at 10.5 eV.", "A weaker band lies below the main absorption, and the onset at 1 per μm may be either's.", "The remaining notes are on the crystal's structure and ground state.", "Its volume ends 8% smaller than in the measured structure from which it began. The calculation leaves out thermal and zero-point expansion.", "The magnetic order is undecided, since the lowest states are too close to rank with confidence. The spins lie 8.0 Å or more apart and hardly couple, so they would be paramagnetic at all but the lowest temperatures."]}, "run_times": {"this_property": ["HSE06 single point with band energies (59 atoms, 18 k-points, bands at 6 k-points, spin-polarised): 94 s on 32 vCPUs (Intel Xeon).", "r²SCAN+rVV10 single point with independent-particle optics (59 atoms, 90 k-points, 245 bands, k·p interpolation between the k-points, spin-polarised): 2.0 min on 16 vCPUs (AMD EPYC).", "r²SCAN+rVV10 single point with independent-particle optics (59 atoms, 90 k-points, 1 k-point for the optics, 81 empty bands, spin-polarised): 2.0 min on 16 vCPUs (AMD EPYC).", "Together these used 1.9 vCPU-hours."]}}